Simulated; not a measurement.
{"formula": "BaSnO3", "space_group": "Pm-3m", "property": "point defect", "of": {"defect": "interstitial Sn"}, "method": {"name": "r²SCAN supercell at one k-point, searched from several starting structures in PBEsol, relaxed in VASP, given its energies by single points in our DFT code, corrected for its size, and set against HSE06's band edges, with VASP's changes of energy in a larger supercell of 130 atoms", "program": "VASP 6.6.1 for the supercells' structures, with our DFT code for their energies, our DFT code for the band edges and the permittivity, and pydefect 0.10.1 for the correction", "known_error": "This sort of defect wasn't checked systematically, but donors' levels deeper than 0.1 eV were 0.4 eV from measured ones on average, and anion vacancies' 0.6 eV; formation energies were 0.5 eV off for Schottky and Frenkel pairs, nearly all in halides, and a like calculation of neutral oxygen vacancies was 0.8 eV off; those tests had no larger supercell. All those tests but the oxygen vacancies' had VASP's energies for the supercells, and not our DFT code's. The cells weren't relaxed again in our DFT code, which would usually change the energies only slightly. A capture's relaxation and emission peak are more sensitive to that."}, "notes": ["The remaining notes are on the crystal's structure and ground state.", "The gap of an oxide of Zn, Cd, In or tetravalent Sn in r²SCAN is often half the real one."], "caution": "Some of these results are doubtful; see the notes after them.", "values": {"host_band_gap_eV": 2.51, "stable_charges": [4, 3, 2, 1, 0], "further_charges_may_be_stable": true, "transition_levels": [{"charges": "+4/+3", "above_valence_band_eV": 1.65, "below_conduction_band_eV": 0.86}, {"charges": "+3/+2", "above_valence_band_eV": 2.05, "below_conduction_band_eV": 0.47}, {"charges": "+2/+1", "above_valence_band_eV": 2.48, "below_conduction_band_eV": 0.03, "kind": "shallow donor"}, {"charges": "+1/0", "above_valence_band_eV": 2.5, "below_conduction_band_eV": 0.01, "kind": "shallow donor"}], "formation_energy_with_fermi_level_at_valence_band_top_eV": {"+4": -1.63, "+3": 0.03, "+2": 2.07, "+1": 4.55, "0": 7.05}, "formation_energy_with_fermi_level_in_mid_gap_eV": 3.39, "growth_for_these_energies": {"favours_the_defect": "most", "chemical_potentials_from_elements_at_0_K_eV": {"Sn": 0.0}, "in_equilibrium_with": ["elemental Sn"]}, "opposite_growth": {"chemical_potentials_from_elements_at_0_K_eV": {"Sn": -4.12}, "in_equilibrium_with": ["O₂ gas at 1000 K and 1 bar", "solid Ba₄Sn₃O₁₀ (structure by analogy)"], "adds_to_formation_energy_eV": 4.12}, "unpaired_electrons": {"+4": 0, "+3": 1, "+2": 0}, "capture_of_a_carrier": {"charge_before": 3, "captures": "hole", "zero_phonon_line_eV": 1.65, "relaxation_energy_eV": null, "mean_phonon_energy_meV": null, "huang_rhys_factor": null, "classical_barrier_to_nonradiative_capture_eV": null, "emission_peak_if_radiative_eV": null, "emission_width_at_300_K_eV": null}}, "structure": {"cell": {"a": 4.131}, "sites": [["Ba", "1a", 0, 0, 0], ["Sn", "1b", 0.5, 0.5, 0.5], ["O", "3c", 0, 0.5, 0.5]], "relaxed_in": "r²SCAN", "starting_structure": "a measured one from the Crystallography Open Database"}, "ground_state": {"method": "r²SCAN", "program": "our DFT code", "energy_above_hull_meV_per_atom": 0, "magnetic_order": "none"}, "notes_on_the_results": {"notes": ["Charges from +4 to 0 were calculated, in a supercell of 60 atoms whose images lie 10.1 Å apart. There, at one mean-value k-point, away from Γ, VASP relaxed 19 defect structures with PBEsol, and then, with r²SCAN, the best at each charge that the defect held. A relaxation stops, often at its first step in the second functional, once it is predicted to gain under 4 meV more in the first or 8 meV in the second, and that gain is counted. One that runs out of steps may have up to 50 meV left. The size correction (after Kumagai and Oba) uses a static permittivity of 18.3.", "Aligned by the mean electrostatic potential, HSE06's valence-band top lies 0.83 eV below r²SCAN's, and its conduction-band bottom 0.12 eV above r²SCAN's, whose gap is 1.56 eV with the supercell's settings. These values leave out spin–orbit coupling, which hardly changes the ground state's gap. Unless it is said below, a deep level stays put while those edges move, so its depth changes by that edge's shift.", "The formation energies and levels are from single points in our DFT code with r²SCAN, at the same k-point, on the structures that VASP relaxed: the perfect cell's and the defect's at charges of +4, +3, +2 and 0. The elements' energies are our DFT code's too, as the chemical potentials are. The structures, the spins, the orbitals that decide which states count, the band masses, the changes in the larger supercell and the relaxation that follows a capture are VASP's. So are r²SCAN's own gap and band edges above, and the energy by which the perfect crystal traps a carrier, which therefore compares only roughly with the energies here.", "With r²SCAN, VASP also relaxed the states that are stable or nearly so in a larger supercell, of 130 atoms whose images lie 13.1 Å apart, and corrected them likewise. That changed their energies by −0.16 eV at +4, −0.17 eV at +3 and −0.10 eV at +2. The results include those changes, while the structures, the relaxation that follows a capture and any other state's energy are the first cell's. Counting from the valence-band top, the first cell alone gave (+4/+3) at 1.67 eV; (+3/+2) at 1.98 eV; (+2/+1) shallow, about 0.033 eV from the conduction-band bottom by a hydrogen-like model; (+1/0) shallow, under 0.01 eV from the conduction-band bottom by a hydrogen-like model. A still larger cell might move the formation energy by up to as much again, either way.", "The level (+2/+1) is shallow: no deeper state of its electron was found by a search that began in PBEsol, and a hydrogen-like model with a calculated band mass of 0.2 free-electron masses binds it by roughly 0.033 eV. The level (+1/0) is shallow: no deeper state of its electron was found by a search that began in PBEsol, and a hydrogen-like model with a calculated band mass of 0.2 free-electron masses binds it by under 0.01 eV.", "At a charge of +2, it has 4 O at 2.16 Å, and one Ba atom has moved 1.2 Å away from it. At a charge of +3, with one unpaired electron and 60% of the atoms' spin on one Sn and one Ba, it has 4 O at 2.04 Å, and one Ba atom has moved 1.0 Å away from it. At a charge of +4, it has 5 O at 1.97 to 2.19 Å, and one Ba atom has moved 0.9 Å away from it.", "At a charge of +3 the defect can capture a hole from the valence-band top, which frees 1.65 eV. The energy that the atoms then give to phonons is too sensitive to the small forces that were left on the initial structure, so it isn't given, and nor is what follows from it. Any error in HSE06's gap passes into these energies. The hole is taken from its band's edge, though by this method it first traps itself in this crystal, by 0.23 eV, which would lower the zero-phonon line by as much.", "No run was made at a negative charge, since the search stops where PBEsol shows no level of the defect's own for more electrons, so such a state isn't ruled out. No search was made for a distortion that traps its electron on the host's atoms, and one so light is taken to stay free.", "O₂ is taken as no richer than at 1000 K and 1 bar, and all else is at 0 K. With the Fermi level less than 0.41 eV above the valence-band top its energy is below zero, so it would form until it had pushed the Fermi level back.", "The size correction reaches 3.3 eV in the first supercell, so the energy at a charge of +4 and +3 is less sure. Each charge's spin was chosen in PBEsol, at a k-point that splits degenerate levels, so a higher one may be the true one. Only its likeliest places were calculated, so a lower one may have been missed. Only the nearest neighbours are listed, so longer bonds may be left out. HSE06 often makes so wide a gap too narrow, by a few tenths of an eV or, in the widest, by over 2 eV, so levels may lie further from one edge or both than is given, and one just inside the true gap may be missed. The edges' error also passes into the formation energies of charged states, and of those with a shallow or localised carrier."]}, "run_times": {"this_property": ["Our DFT code, r²SCAN single point, 6 runs: from 4 s (5 atoms, 128 k-points) to 44 s (61 atoms, 1 k-point, spin-polarised, charged cell) on 4 vCPUs, summing to 2.1 min.", "Our DFT code, HSE06 single point (5 atoms, 128 k-points): 8 s on 16 vCPUs (AMD EPYC).", "Our DFT code, r²SCAN single point with band energies (5 atoms, 256 k-points, bands at 4 k-points): 4 s on 4 vCPUs (AMD EPYC).", "Our DFT code, r²SCAN DFPT Γ-point phonons, permittivity and Born charges with their ground state (5 atoms, 256 k-points, further k-points of its own for the field's response): 19 s on 4 vCPUs (AMD EPYC).", "pydefect, finite-size charge corrections, 22 runs: 2 to 4 s each on 4 vCPUs (AMD EPYC), summing to 61 s.", "Its runs, timed or not, include those on the perfect crystal, and any on an element, but not those behind its hull of competing phases."]}}